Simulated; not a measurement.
{"series": "Ions by the loss of CO from Ni(CO)ₙ(PH3), in the gas", "what_changes": "the number of CO ligands, n", "about": "These values are gathered from the members' own records, and the series may have further members that aren't given here. A pair of members is compared in the methods that have both. The methods disagree on it if two put it in opposite orders, each by more than any stated margin, and it's otherwise too close to tell if one is within that margin. Signs are counted likewise. A percentage is null where the mean size is within the margin. Agreement between methods doesn't show that they're right.", "quantities": [{"quantity": "the threshold at 0 K of dissociative ionisation, in eV", "methods_and_checks": ["A threshold is the least energy that an electron has to bring for the parts at rest, with no barrier or resonance calculated, and a negative one means that the step gives out energy. Single points in PySCF, in a triple-zeta basis with diffuse functions (quadruple zeta for CCSD(T)), on ωB97X-D3(BJ) structures, with a shared spin–orbit shift and, unless the value is vertical, zero-point energy. A member may never have been made. Each ion has the lowest form that any start reached. Other isomers weren't searched for, and may lie lower. The check that follows covers only the members that are marked as within it. On 16 measured thresholds of dissociative ionisation (of halomethanes, three hydrides and three carbonyls), ωB97M-V is off by a mean of 0.25 eV (2.1%), which passes the limit of 3% that was set beforehand, as do its trends."], "agreement": {"margin": 0.05, "all methods": {"on_each_pair's_order": {"agree": 2, "disagree": 1}}, "PBE0-D3(BJ) against ωB97M-V": {"on_each_pair's_order": {"agree": 3, "disagree": 0}, "mean_difference": 0.377, "mean_absolute_difference_as_percent_of_the_mean_size": 4.8}, "r²SCAN-D4 against ωB97M-V": {"on_each_pair's_order": {"agree": 2, "disagree": 0, "too_close_to_tell": 1}, "mean_difference": 1.35, "mean_absolute_difference_as_percent_of_the_mean_size": 17.1}, "B2GP-PLYP-D3(BJ) against ωB97M-V": {"on_each_pair's_order": {"agree": 2, "disagree": 1}, "mean_difference": 2.17, "mean_absolute_difference_as_percent_of_the_mean_size": 27.7}, "CCSD(T) against ωB97M-V": {"on_each_pair's_order": {"agree": 3, "disagree": 0}, "mean_difference": 0.877, "mean_absolute_difference_as_percent_of_the_mean_size": 11.2}}}, {"quantity": "the threshold at 0 K of dissociative attachment, with the electron on what remains, in eV"}]}